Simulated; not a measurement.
{"formula": "Sr3CaGe2", "space_group": "Ibam", "property": "surface energy and band edges", "of": {"face": "(0 1 0)", "termination": "Sr, with Ge at 1.17 Å beneath it as cut"}, "method": {"name": "r²SCAN on a slab, with HSE06 for the band edges that are marked so", "program": "dft", "known_error": "In our tests on ten faces, ionisation energies were on average 0.4 eV off in HSE06 and 0.8 in r²SCAN, and up to 1.1 and 1.7 too low (MgO), and seven faces' affinities 0.3 and 0.4 eV off on average, and up to 0.9 and 1.2; the surface energy is untested."}, "notes": ["The cut breaks 7.5 Sr–Ge (3.10 Å) bonds per nm², besides 7.5 Sr–Sr (4.12 Å) contacts, for the two new faces together.", "The slab is bare and stoichiometric. A learned potential (PET-OMat) chose its cut and starting positions, from which r²SCAN relaxed it, with its middle held. A reconstruction may have been missed."], "values": {"surface_energy_J_per_m2": 0.64, "ionisation_energy_eV": 2.29, "electron_affinity_eV": 1.68, "ionisation_energy_hse06_eV": 2.44, "electron_affinity_hse06_eV": 1.69, "gap_at_face_eV": 0.61, "tensile_surface_stress_averaged_over_directions_N_per_m": 0.9, "outer_atoms_move_out_from_slab_middle_A": {"Sr": -0.15}}, "structure": {"cell": {"a": 7.453, "b": 15.444, "c": 7.129}, "sites": [["Sr", "4a", 0, 0, 0.25], ["Sr", "8j", 0.1928, 0.3107, 0], ["Ca", "4b", 0.5, 0, 0.25], ["Ge", "8j", 0.2313, 0.6135, 0]], "relaxed_in": "r²SCAN", "starting_structure": "a calculated one from the Alexandria database", "slab": {"atoms": 36, "thickness_A": 23.2, "surface_cell": {"a": 7.13, "b": 7.45, "gamma": 90.0}}}, "ground_state": {"method": "r²SCAN", "program": "dft", "energy_above_hull_meV_per_atom": 68, "magnetic_order": "none"}, "notes_on_the_results": {"notes": ["The remaining notes are on the crystal's structure and ground state.", "At its size, the gap in r²SCAN is typically 20 to 40% too narrow, by our tests, and can be under half the real one."]}, "run_times": {"this_property": ["The learned potential PET-OMat, first guess at the structure, which DFT may not use (12 atoms): 14 s on 4 vCPUs (AMD EPYC).", "The learned potential PET-OMat, screening and relaxations of candidate slabs, 3 runs (at most 128 atoms): from 46 s (1 face) to 5.2 min (12 faces) on 16 vCPUs (AMD EPYC), summing to 7.2 min.", "r²SCAN relaxation in a fixed cell, 9 runs (cell with vacuum): from 18 s (24 atoms, 12 k-points, 4 steps) to 4.1 min (60 atoms, 9 k-points, 8 steps) on 16 vCPUs, summing to 12 min.", "r²SCAN single point, 10 runs: from 13 s (36 atoms, 4 k-points, cell with vacuum) to 49 s (60 atoms, 12 k-points, cell with vacuum) on 16 vCPUs, summing to 5.8 min.", "r²SCAN single point, 4 runs: from 36 s (12 atoms, 80 k-points) to 76 s (24 atoms, 16 k-points, cell with vacuum) on 4 vCPUs (Intel Xeon), summing to 3.7 min.", "r²SCAN single point with band energies, 4 runs (cell with vacuum): from 41 s (36 atoms, 16 k-points, bands at 16 k-points) to 95 s (60 atoms, 12 k-points, bands at 14 k-points) on 16 vCPUs, summing to 5.3 min.", "r²SCAN single point with band energies, 2 runs (12 atoms, 48 k-points, bands at 1 k-point): 32 to 35 s each on 4 vCPUs (Intel Xeon).", "HSE06 single point, 4 runs: from 20 s (12 atoms, 48 k-points) to 1.9 min (24 atoms, 9 k-points, cell with vacuum) on 16 vCPUs, summing to 4.6 min.", "Together these used 9.8 vCPU-hours.", "These runs were for 4 cuts of its faces together."]}}